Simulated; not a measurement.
{"formula": "Sr2Fe(CO3)F5", "space_group": "P2_1/c", "property": "magnetic ground state among collinear orders", "method": {"name": "r²SCAN+U (U = 2.5 eV on Fe)", "program": "dft", "known_error": "On oxides and halides with a U in our tests, it told rightly whether a magnet has a net moment or is an antiferromagnet in 158 of 184, missed measured ordered moments by 0.3 μB on average, and gave an order to 10 of 11 that really have none. Its competing phases and elements may have used any of our builds. Put on one zero, their energies agreed within 0.13 meV per atom in nine of ten, but about one magnetic run in fifty ended in another state."}, "notes": ["The moments are spins alone, and a site's is that within a sphere whose radius is about 0.4 of its atom's shortest bond.", "A label such as O2 counts that element's sites, in the structure's order.", "In our tests on five chlorides and bromides, the gap in r²SCAN with a U was up to 1.5 eV too narrow. We have tested no fluoride, whose gap may be several eV too narrow."], "caution": "Some of these results are doubtful; see the notes after them.", "values": {"magnetic_order": "antiferromagnetic", "kind_of_order_is_decided_in_this_method": true, "net_moment_μB_per_formula_unit": 0.0, "site_moments_μB": {"Fe": [4.04, -4.04], "O2": [0.08, -0.08], "F1": [0.06, -0.06], "F2": [0.09, -0.09], "F3": [0.1, -0.1], "F4": [0.08, -0.08], "F5": [0.09, -0.09]}, "list_of_orders": [{"order": "the ground state's order (spins opposed in all of the Fe–Fe pairs at 5.07 Å, none at 5.54 Å and all at 5.58 Å)", "energy_meV_per_magnetic_atom": -1.4}, {"order": "spins opposed in none of the Fe–Fe pairs at 5.07 Å, all at 5.54 Å and all at 5.58 Å", "energy_meV_per_magnetic_atom": -1.3}, {"order": "spins opposed in none of the Fe–Fe pairs at 5.07 Å, all at 5.54 Å and none at 5.58 Å", "energy_meV_per_magnetic_atom": -1.1}, {"order": "spins opposed in all of the Fe–Fe pairs at 5.07 Å, none at 5.54 Å and none at 5.58 Å", "energy_meV_per_magnetic_atom": -1.0}, {"order": "parallel spins", "energy_meV_per_magnetic_atom": 0}]}, "structure": {"cell": {"a": 5.539, "b": 8.799, "c": 13.728, "beta": 105.53}, "sites": [["Sr", "4e", 0.1913, 0.1095, 0.4028], ["Sr", "4e", 0.1923, 0.6386, 0.4147], ["Fe", "4e", 0.3143, 0.629, 0.6735], ["C", "4e", 0.3129, 0.1247, 0.6351], ["O", "4e", 0.083, 0.1213, 0.5817], ["O", "4e", 0.3555, 0.1303, 0.7323], ["O", "4e", 0.4906, 0.1225, 0.5918], ["F", "4e", 0.0245, 0.1294, 0.9313], ["F", "4e", 0.1738, 0.7122, 0.2369], ["F", "4e", 0.1743, 0.0386, 0.2284], ["F", "4e", 0.3924, 0.7174, 0.0831], ["F", "4e", 0.4152, 0.0132, 0.0837]], "relaxed_in": "r²SCAN+U (U = 2.5 eV on Fe)", "starting_structure": "a calculated one from the Materials Project"}, "ground_state": {"method": "r²SCAN+U", "program": "dft", "energy_above_hull_meV_per_atom": 0}, "notes_on_the_results": {"notes": ["By their coarse meshes of k-points, the list's energies can be several meV off.", "Spins are opposed in all of the Fe–Fe pairs at 5.07 Å and in none at 5.54 Å. The spins form alternating (001) layers, 2.0 to 4.6 Å apart.", "This is the lowest state found from 14 collinear starts. The list's distances and energies, per Fe, are from rougher runs with fewer k-points, on the structure relaxed from parallel spins. With the full k-points, and relaxed only where that promised a gain, this state lies 1.4 meV per Fe below parallel spins. Relaxing this order promised next to no gain, so its structure is the one to which the parallel start relaxed. The list leaves out further states, from −0.9 up."]}}